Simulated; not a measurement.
{"formula": "Zn2Fe3RhO8", "space_group": "R-3m", "property": "Bader charges", "method": {"name": "r²SCAN+U (U = 2.5 eV on Fe), with Bader's analysis of the density", "program": "our DFT code", "known_error": "In our tests on over 100 crystals, our DFT code's and VASP's mean charges of an element differed by 0.01 e in the median, and by about 0.3 e at most, in perchlorates, where our DFT code's match a calculation with all the electrons."}, "notes": ["Sites are numbered by element in the order of the structure's list, and are given only where an element's atoms differ by 0.05 e or more.", "A Bader charge is not an oxidation state: in a salt it's usually smaller, and in an alloy it also counts how the atoms share the space.", "Our own script averages the atoms' charges, and gives any maximum of the density on a bond between two like atoms of a non-metal or metalloid to those atoms.", "The remaining notes are on the crystal's structure and ground state.", "In our tests on oxides, the gap in r²SCAN with a U missed measured ones by 0.5 eV on average, and was about as often too wide as too narrow.", "r²SCAN+U can choose the wrong magnetic order, or give one to a crystal that really has none."], "structure": {"cell": {"a": 5.986, "c": 14.63}, "sites": [["Zn", "6c", 0, 0, 0.373], ["Fe", "9d", 0.5, 0, 0.5], ["Rh", "3a", 0, 0, 0], ["O", "6c", 0, 0, 0.2395], ["O", "18h", 0.155, 0.845, 0.0874]], "relaxed_in": "r²SCAN+U (U = 2.5 eV on Fe)", "starting_structure": "a guess, made by putting other elements into another crystal's structure, and relaxing or resizing it with learned potentials"}, "values": {"mean_charges_e": {"Zn": 1.35, "Fe": 1.91, "Rh": 1.35, "O": -1.22}, "charges_of_unlike_sites_e": {"O1": -1.29, "O2": -1.2}, "mean_basin_volumes_Å3": {"Zn": 10.8, "Fe": 7.5, "Rh": 11.7, "O": 11.9}}, "ground_state": {"method": "r²SCAN+U", "program": "our DFT code", "energy_above_hull_meV_per_atom": 0, "magnetic_order": "antiferromagnetic"}, "run_times": {"this_property": ["Our DFT code, r²SCAN+U single point with Bader charges (28 atoms, 200 k-points, spin-polarised): 41 s on 16 vCPUs (AMD EPYC)."]}}